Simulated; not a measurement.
{"formula": "SrCo2(AsO4)2", "space_group": "P-1", "property": "orbital make-up of the electronic states", "method": {"name": "r²SCAN+U (U = 2.3 eV on Co), with Löwdin's projections of the states", "program": "our DFT code", "known_error": "In our tests on eleven compounds of Cr to Ni, VASP's U, which acts on other orbitals than our DFT code's, gave the d states 1 to 9 points more of the valence edge, in one made the lowest empty state another band's, and moved the d states' centre up by up to 0.4 eV and the anion's p down by up to 0.6 in the five where those were compared, while another choice of orbitals often changes a share by 10 to 60% of itself."}, "notes": ["Our DFT code projects the states on free atoms' orbitals, made orthogonal by Löwdin's method, and our own script averages over energy, so counts and shares are approximate.", "A shell's centre is the mean energy of the middle 80% of its filled states, over all its element's atoms, and its marks are the means around their 10% and 90% points. Its count includes its share of the bonds, so a formally empty shell has one too.", "What a shell has below the lowest energy that is counted, as in the 2s bands of N, O and F, is left out, so its count can be short.", "Energies are from the valence-band top, and states are counted down to −12 eV, or −17 for As 4s. A shell may have gaps between its marks, so its centre is a mean and needn't be a level. Weight in a distant band can pull a mark far out, and the centre too.", "The U lowers the filled states of the shell that it acts on and raises the empty ones, so these figures depend on its size.", "The shares of the highest filled and the lowest empty state are means over any states that are degenerate with them. Those within 0.3 eV can differ, since a flatter band nearby can outweigh that state.", "The rest of the states lies in shells that aren't named, such as most elements' outer s, or in no orbital, as between the atoms. At the lowest empty state it is so large that the named shells are a poor description. Most metals' empty p shells aren't projected on, so their neighbours' counts and shares take in part of that weight.", "The empty d shell of Sr is projected on for the shares, and not for the counts.", "The d shell of Sr is wide enough to take in part of the neighbours' states, so its weight in the filled states can be too high.", "The remaining notes are on the crystal's structure and ground state.", "In our tests on oxides, the gap in r²SCAN with a U missed measured ones by 0.5 eV on average, and was about as often too wide as too narrow.", "r²SCAN+U can choose the wrong magnetic order, or give one to a crystal that really has none."], "caution": "The crystal's structure or ground state is in some doubt; see the notes after the results.", "values": {"filled_shells": {"Co 3d": {"electrons_per_atom": 7.2, "centre_eV": -2.48, "lower_mark_eV": -5.3, "upper_mark_eV": -0.3}, "As 4s": {"electrons_per_atom": 0.5, "centre_eV": -9.01, "lower_mark_eV": -9.3, "upper_mark_eV": -7.6}, "As 4p": {"electrons_per_atom": 1.2, "centre_eV": -5.38, "lower_mark_eV": -6.4, "upper_mark_eV": -3.0}, "O 2p": {"electrons_per_atom": 5.1, "centre_eV": -3.18, "lower_mark_eV": -6.4, "upper_mark_eV": -1.1}}, "shares_within_0.3_eV_of_the_valence_band_top_percent": {"Co 3d": 63, "O 2p": 35, "the rest": 2}, "shares_within_0.3_eV_of_the_conduction_band_bottom_percent": {"Co 3d": 86, "O 2p": 5, "As 4s": 2, "As 4p": 1, "the rest": 6}, "shares_of_the_highest_filled_state_percent": {"Co 3d": 71, "O 2p": 27, "the rest": 1}, "shares_of_the_lowest_empty_state_percent": {"As 4s": 14, "O 2p": 12, "Co 3d": 5, "As 4p": 1, "the rest": 68}}, "structure": {"cell": {"a": 5.676, "b": 7.008, "c": 9.482, "alpha": 106.72, "beta": 106.86, "gamma": 98.77}, "sites": [["Sr", "2i", 0.1946, 0.2433, 0.4495], ["Co", "2i", 0.0835, 0.8011, 0.9427], ["Co", "2i", 0.3322, 0.2411, 0.8515], ["As", "2i", 0.1585, 0.6815, 0.2605], ["As", "2i", 0.4566, 0.7766, 0.7972], ["O", "2i", 0.0397, 0.319, 0.9148], ["O", "2i", 0.0526, 0.8416, 0.3841], ["O", "2i", 0.1009, 0.4418, 0.2642], ["O", "2i", 0.2487, 0.9309, 0.8078], ["O", "2i", 0.2383, 0.0757, 0.1341], ["O", "2i", 0.3802, 0.6282, 0.6108], ["O", "2i", 0.4134, 0.657, 0.9252], ["O", "2i", 0.4721, 0.7703, 0.2956]], "relaxed_in": "r²SCAN+U (U = 2.3 eV on Co)", "starting_structure": "a calculated one from the Materials Project"}, "ground_state": {"method": "r²SCAN+U", "program": "our DFT code", "energy_above_hull_meV_per_atom": 0, "magnetic_order": "antiferromagnetic"}, "notes_on_the_results": {"notes": ["The remaining notes are on the crystal's structure and ground state.", "The electrons with a U may settle in several states, and this is the lowest that a search found in this cell."]}, "run_times": {"this_property": ["Our DFT code, r²SCAN+U single point with density of states, 2 runs (52 atoms, 36 k-points, 378-point k-mesh for the density of states, spin-polarised): 12 to 13 min each on 16 vCPUs (AMD EPYC).", "Of these, the runs added for the analysis of the shells (methods run: r²SCAN+U) used 3.2 vCPU-hours.", "Of these, the runs added for the analysis of the band edges (methods run: r²SCAN+U) used 3.5 vCPU-hours.", "A calculation may also rest on runs that weren't added for it."]}}